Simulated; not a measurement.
{"material": "Na(110) on TaB(101) (CrB structure)", "family": "metal films on borides", "design": {"metal": "Na(110)", "substrate": "TaB(101)"}, "interface": "Na(110) on TaB(101) (CrB structure)", "metal_structure": "bcc", "model": "A clean film on a clean face, at 0 K. It is strained to a common cell with at least six of its atoms to a layer, and never to a smaller one or a multiple of that, even where the two lattices match, so it usually meets the face at many different sites. The work of adhesion is the work to part them, or twice the metal's surface energy if that is less. The contact angle follows from it by the Young–Dupré equation.", "method": "r²SCAN+rVV10 with PAW at 450 eV, in the DFT code. The learned potential PET-MAD searched for the face's reconstruction and the film's placing, and DFT relaxed the lowest that it found, with the ceramic's lower half held and the film's outer layers rigid. There is no dipole correction. Each material's crystal and surface energy, and an insulator's band edges, were calculated once beforehand, and aren't among this design's timed runs.", "check_against_measurements": {"summary": "The work of adhesion was compared with published wetting, mostly read at second hand (Samsonov 1973, Passerone 2006 and 2007, and others). Nearly all is of liquid drops, whose works were divided by 0.78, the median ratio of the liquids' measured tensions to the calculated surface energies. On 18 pairs, changes were 1.21 J/m² off, against 1.36 for predicting none. All 18 were calculated to wet fully, though 13 were measured at over 90°, perhaps on oxidised faces. Each value is then twice the metal's surface energy, whatever the substrate. With one disputed pair, Cu on TiB₂, the method is no better than predicting no change. The height is unchecked. Those pairs are all on TiB₂, ZrB₂ and HfB₂, so the other borides are unchecked, as are films of Sb, Bi and compounds.", "properties": {"work of adhesion": {"bar": "missed, with an error in a change of 1.21 J/m² where at most 0.45 was allowed, and 55% of signs right where 80% were needed", "least_change_taken_as_resolved": "1.3 J/m²"}}}, "known_limit": "The work to part is the strained film's, while the metal's surface energy is the unstrained one. The contact angle, the cap on the work of adhesion and any interface energy therefore mix the two, and may be biased where the strain changes the film's area by over 5%, as it does in this cell. The size of that bias wasn't calculated.", "caution": "Some of these results are doubtful; see the notes after them.", "work_of_adhesion_J_per_m2": 0.53, "work_to_part_J_per_m2": 1.36, "work_to_part_before_sides_relax_J_per_m2": 1.49, "work_to_part_by_PET_MAD_J_per_m2": 1.27, "given_back_as_sides_relax_J_per_m2": {"film": 0.12, "ceramic": 0.01}, "contact_angle_degrees": 0, "metal_surface_energy_J_per_m2": 0.26, "ceramic_surface_energy_mean_of_both_faces_J_per_m2": 3.74, "first_layer_above_highest_ceramic_atom_angstrom": 2.24, "first_layer_to_nearest_ceramic_atom": {"Na–Ta": {"least_angstrom": 3.13, "mean_angstrom": 3.27, "film_atoms": 10, "film_atoms_near_the_least": 9, "near_means_within_angstrom": 0.35}, "Na–B": {"least_angstrom": 2.54, "mean_angstrom": 2.74, "film_atoms": 10, "film_atoms_near_the_least": 10, "near_means_within_angstrom": 0.35}}, "in_the_top_angstrom_of_a_cell_of_the_bare_face": "4 B and 2 Ta", "area_angstrom2": 118.1, "film_principal_strains": [-0.0053, -0.0524], "angle_as_laid_between_film_shortest_in_plane_bond_and_face_shortest_repeat_degrees": 28.6, "k_mesh": [3, 2, 1], "crystals": ["TaB is indexed in Cmcm, with a = 3.272 Å, b = 8.666 Å, c = 3.150 Å, as DFT relaxed it. It started from the Crystallography Open Database's entry 2310099, which PET-MAD relaxed first."], "structure_relaxed_by_PET_MAD": {"cell_angstrom": [[4.542, 8.666, 0.0], [-9.084, 8.666, 0.0], [0.0, 0.0, 30.43]], "elements": ["Ta", "Ta", "Ta", "Ta", "Ta", "Ta", "B", "B", "B", "B", "B", "B", "Ta", "Ta", "Ta", "Ta", "Ta", "Ta", "B", "B", "B", "B", "B", "B", "Ta", "Ta", "Ta", "B", "B", "B", "Ta", "Ta", "Ta", "B", "B", "B", "Ta", "Ta", "Ta", "Ta", "Ta", "Ta", "B", "B", "B", "B", "B", "B", "Ta", "Ta", "Ta", "Ta", "Ta", "Ta", "B", "B", "B", "B", "B", "B", "Ta", "Ta", "Ta", "Ta", "Ta", "Ta", "B", "B", "B", "B", "B", "B", "Ta", "Ta", "Ta", "Ta", "Ta", "Ta", "B", "B", "B", "B", "B", "B", "Ta", "Ta", "Ta", "Ta", "Ta", "Ta", "B", "B", "B", "B", "B", "B", "Na", "Na", "Na", "Na", "Na", "Na", "Na", "Na", "Na", "Na", "Na", "Na", "Na", "Na", "Na", "Na", "Na", "Na", "Na", "Na", "Na", "Na", "Na", "Na", "Na", "Na", "Na", "Na", "Na", "Na", "Na", "Na", "Na", "Na", "Na", "Na", "Na", "Na", "Na", "Na"], "positions_angstrom": [[-3.892, 14.273, 5.518], [0.65, 5.607, 5.518], [-3.892, 5.607, 5.518], [-6.163, 7.39, 5.521], [2.921, 7.39, 5.521], [-1.621, 7.39, 5.521], [-8.414, 8.063, 5.5], [0.67, 8.063, 5.5], [-3.872, 8.063, 5.5], [-1.601, 13.6, 5.5], [-6.143, 13.6, 5.5], [-1.601, 4.934, 5.5], [-2.706, 9.889, 6.586], [-7.248, 9.889, 6.586], [1.836, 9.889, 6.586], [-0.435, 11.776, 6.587], [-4.977, 11.776, 6.587], [-0.435, 3.11, 6.587], [-2.694, 12.409, 6.371], [1.848, 3.743, 6.371], [-2.694, 3.743, 6.371], [-0.422, 9.255, 6.371], [-4.965, 9.255, 6.371], [-0.422, 0.589, 6.371], [-3.816, 16.059, 7.738], [0.726, 7.393, 7.738], [-3.816, 7.393, 7.738], [-3.822, 13.532, 7.72], [0.72, 4.866, 7.72], [-3.822, 4.866, 7.72], [-1.546, 14.272, 7.738], [-6.088, 14.272, 7.738], [-1.546, 5.606, 7.738], [-6.093, 8.133, 7.721], [2.991, 8.133, 7.721], [-1.551, 8.133, 7.721], [-0.374, 9.928, 8.835], [-4.916, 9.928, 8.835], [-0.374, 1.262, 8.835], [-2.645, 11.738, 8.835], [-7.187, 11.738, 8.835], [-2.645, 3.072, 8.835], [-0.374, 12.478, 8.835], [-4.916, 12.478, 8.835], [-0.374, 3.812, 8.835], [-2.645, 9.188, 8.835], [-7.187, 9.188, 8.835], [1.897, 9.188, 8.835], [-3.757, 14.259, 10.012], [0.786, 5.594, 10.02], [-3.756, 5.592, 10.013], [-6.026, 7.412, 10.016], [3.058, 7.412, 10.021], [-1.484, 7.41, 10.019], [-8.299, 8.141, 10.009], [0.785, 8.137, 10.02], [-3.757, 8.14, 10.01], [-1.485, 13.525, 10.005], [-6.026, 13.529, 10.017], [-1.486, 4.861, 10.01], [-2.576, 9.932, 11.092], [-7.116, 9.935, 11.094], [1.967, 9.934, 11.094], [-0.302, 11.723, 11.072], [-4.845, 11.726, 11.076], [-0.3, 3.066, 11.092], [-2.571, 12.46, 11.096], [1.97, 3.805, 11.11], [-2.568, 3.798, 11.103], [-0.302, 9.198, 11.115], [-4.846, 9.201, 11.116], [-0.302, 0.536, 11.114], [-1.419, 14.232, 12.243], [-5.96, 14.243, 12.274], [-1.416, 5.568, 12.257], [-3.688, 16.099, 12.255], [0.853, 7.438, 12.286], [-3.699, 7.429, 12.26], [-5.958, 8.111, 12.429], [3.131, 8.117, 12.437], [-1.424, 8.109, 12.434], [-3.697, 13.574, 12.448], [0.855, 4.9, 12.428], [-3.69, 4.907, 12.45], [-0.236, 9.959, 13.33], [-4.758, 9.949, 13.346], [-0.216, 1.299, 13.33], [-2.492, 11.753, 13.322], [-7.03, 11.727, 13.326], [-2.499, 3.07, 13.331], [-0.227, 12.376, 13.284], [-4.764, 12.369, 13.29], [-0.223, 3.715, 13.345], [-2.496, 9.299, 13.354], [-7.032, 9.291, 13.348], [2.052, 9.302, 13.352], [-2.301, 18.73, 16.06], [-1.689, 15.817, 14.982], [-2.6, 10.101, 16.068], [2.495, 15.82, 15.027], [-5.3, 20.423, 16.053], [-5.333, 16.191, 15.131], [-4.751, 12.89, 15.752], [0.026, 12.988, 15.698], [-7.813, 18.045, 16.003], [-3.622, 22.875, 15.096], [0.356, 19.192, 19.101], [0.056, 15.743, 18.566], [-0.344, 11.993, 19.014], [-0.827, 8.553, 18.937], [-2.751, 20.898, 18.901], [-3.21, 17.306, 19.02], [-3.281, 13.898, 18.748], [-6.01, 22.552, 18.792], [-6.264, 19.001, 19.115], [-6.646, 15.525, 18.715], [-1.299, 18.227, 21.953], [-1.754, 14.761, 21.953], [-2.208, 11.294, 21.953], [1.88, 16.494, 21.953], [-4.479, 19.961, 21.953], [-4.933, 16.494, 21.953], [-5.387, 13.028, 21.953], [1.426, 13.028, 21.953], [-8.113, 18.227, 21.953], [-4.025, 23.427, 21.953], [0.518, 19.094, 24.93], [0.063, 15.628, 24.93], [-0.391, 12.161, 24.93], [-0.845, 8.695, 24.93], [-2.662, 20.827, 24.93], [-3.116, 17.361, 24.93], [-3.57, 13.894, 24.93], [-5.842, 22.56, 24.93], [-6.296, 19.094, 24.93], [-6.75, 15.628, 24.93]]}, "structure_relaxed_by_DFT": {"cell_angstrom": [[4.542, 8.666, 0.0], [-9.084, 8.666, 0.0], [0.0, 0.0, 30.43]], "elements": ["Ta", "Ta", "Ta", "Ta", "Ta", "Ta", "B", "B", "B", "B", "B", "B", "Ta", "Ta", "Ta", "Ta", "Ta", "Ta", "B", "B", "B", "B", "B", "B", "Ta", "Ta", "Ta", "B", "B", "B", "Ta", "Ta", "Ta", "B", "B", "B", "Ta", "Ta", "Ta", "Ta", "Ta", "Ta", "B", "B", "B", "B", "B", "B", "Ta", "Ta", "Ta", "Ta", "Ta", "Ta", "B", "B", "B", "B", "B", "B", "Ta", "Ta", "Ta", "Ta", "Ta", "Ta", "B", "B", "B", "B", "B", "B", "Ta", "Ta", "Ta", "Ta", "Ta", "Ta", "B", "B", "B", "B", "B", "B", "Ta", "Ta", "Ta", "Ta", "Ta", "Ta", "B", "B", "B", "B", "B", "B", "Na", "Na", "Na", "Na", "Na", "Na", "Na", "Na", "Na", "Na", "Na", "Na", "Na", "Na", "Na", "Na", "Na", "Na", "Na", "Na", "Na", "Na", "Na", "Na", "Na", "Na", "Na", "Na", "Na", "Na", "Na", "Na", "Na", "Na", "Na", "Na", "Na", "Na", "Na", "Na"], "positions_angstrom": [[-3.892, 14.273, 5.518], [0.65, 5.607, 5.518], [-3.892, 5.607, 5.518], [-6.163, 7.39, 5.521], [2.921, 7.39, 5.521], [-1.621, 7.39, 5.521], [-8.414, 8.063, 5.5], [0.67, 8.063, 5.5], [-3.872, 8.063, 5.5], [-1.601, 13.6, 5.5], [-6.143, 13.6, 5.5], [-1.601, 4.934, 5.5], [-2.706, 9.889, 6.586], [-7.248, 9.889, 6.586], [1.836, 9.889, 6.586], [-0.435, 11.776, 6.587], [-4.977, 11.776, 6.587], [-0.435, 3.11, 6.587], [-2.694, 12.409, 6.371], [1.848, 3.743, 6.371], [-2.694, 3.743, 6.371], [-0.422, 9.255, 6.371], [-4.965, 9.255, 6.371], [-0.422, 0.589, 6.371], [-3.816, 16.059, 7.738], [0.726, 7.393, 7.738], [-3.816, 7.393, 7.738], [-3.822, 13.532, 7.72], [0.72, 4.866, 7.72], [-3.822, 4.866, 7.72], [-1.546, 14.272, 7.738], [-6.088, 14.272, 7.738], [-1.546, 5.606, 7.738], [-6.093, 8.133, 7.721], [2.991, 8.133, 7.721], [-1.551, 8.133, 7.721], [-0.374, 9.928, 8.835], [-4.916, 9.928, 8.835], [-0.374, 1.262, 8.835], [-2.645, 11.738, 8.835], [-7.187, 11.738, 8.835], [-2.645, 3.072, 8.835], [-0.374, 12.478, 8.835], [-4.916, 12.478, 8.835], [-0.374, 3.812, 8.835], [-2.645, 9.188, 8.835], [-7.187, 9.188, 8.835], [1.897, 9.188, 8.835], [-3.75, 14.256, 10.016], [0.792, 5.592, 10.02], [-3.75, 5.59, 10.015], [-6.022, 7.412, 10.016], [3.063, 7.412, 10.022], [-1.48, 7.411, 10.019], [-8.298, 8.148, 10.01], [0.786, 8.144, 10.018], [-3.756, 8.146, 10.01], [-1.484, 13.518, 10.006], [-6.026, 13.522, 10.016], [-1.485, 4.855, 10.01], [-2.573, 9.938, 11.089], [-7.111, 9.94, 11.091], [1.971, 9.939, 11.092], [-0.298, 11.722, 11.074], [-4.842, 11.724, 11.078], [-0.298, 3.062, 11.087], [-2.564, 12.455, 11.091], [1.976, 3.798, 11.103], [-2.563, 3.793, 11.097], [-0.297, 9.207, 11.105], [-4.84, 9.209, 11.107], [-0.296, 0.544, 11.104], [-1.424, 14.221, 12.23], [-5.966, 14.229, 12.257], [-1.422, 5.558, 12.243], [-3.692, 16.112, 12.244], [0.846, 7.452, 12.266], [-3.702, 7.444, 12.247], [-5.968, 8.101, 12.44], [3.118, 8.099, 12.462], [-1.436, 8.094, 12.452], [-3.706, 13.597, 12.474], [0.842, 4.909, 12.438], [-3.7, 4.927, 12.464], [-0.239, 9.952, 13.32], [-4.764, 9.95, 13.334], [-0.22, 1.297, 13.32], [-2.494, 11.752, 13.314], [-7.034, 11.735, 13.322], [-2.504, 3.072, 13.321], [-0.235, 12.393, 13.294], [-4.772, 12.381, 13.3], [-0.234, 3.729, 13.346], [-2.505, 9.292, 13.352], [-7.041, 9.283, 13.357], [2.043, 9.291, 13.357], [-2.337, 18.666, 16.051], [-1.644, 15.79, 14.989], [-2.592, 10.076, 16.068], [2.471, 15.79, 15.049], [-5.23, 20.455, 16.032], [-5.321, 16.154, 15.144], [-4.769, 12.848, 15.797], [-0.042, 12.888, 15.787], [-7.776, 18.105, 16.028], [-3.617, 22.98, 15.065], [0.361, 19.168, 19.073], [0.038, 15.738, 18.563], [-0.349, 12.0, 19.033], [-0.82, 8.573, 18.915], [-2.749, 20.889, 18.882], [-3.235, 17.301, 19.007], [-3.309, 13.892, 18.759], [-6.007, 22.563, 18.777], [-6.258, 19.036, 19.103], [-6.662, 15.535, 18.712], [-1.305, 18.225, 21.928], [-1.759, 14.758, 21.928], [-2.213, 11.292, 21.928], [1.875, 16.492, 21.928], [-4.484, 19.958, 21.928], [-4.938, 16.492, 21.928], [-5.392, 13.025, 21.928], [1.421, 13.025, 21.928], [-8.118, 18.225, 21.928], [-4.03, 23.425, 21.928], [0.512, 19.092, 24.904], [0.058, 15.625, 24.904], [-0.396, 12.158, 24.904], [-0.85, 8.692, 24.904], [-2.667, 20.825, 24.904], [-3.121, 17.358, 24.904], [-3.576, 13.892, 24.904], [-5.847, 22.558, 24.904], [-6.301, 19.092, 24.904], [-6.755, 15.625, 24.904]]}, "work_of_adhesion_is_capped": "The calculated work to part is larger than the metal's own work of cohesion, so the work of adhesion is the latter. The work to part is the interface's, and a margin of under about 0.1 J/m² doesn't settle which would break first.", "notes_on_the_results": {"warnings": ["The first layer's atoms have moved sideways against one another by 0.9 Å in rms, so that layer has turned or rearranged under the rest of the film, and the results are for that structure. In PET-MAD this placing takes 1.27 J/m² to part, against a median of 1.26 for all 16."]}, "run_times": ["search of a film's placings with PET-MAD (136 atoms): 123 s on 16 vCPUs (AMD EPYC).", "r²SCAN+rVV10 relaxation of a slab, 5 runs (40 to 136 atoms): 33 to 321 s each on 16 vCPUs (Intel Xeon)."]}